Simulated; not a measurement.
{"formula": "Bi2Te2S", "space_group": "R-3m", "property": "core-level shift in X-ray photoemission", "of": {"line": "S 2p", "reference": "2H-TaS₂, in space group 194"}, "method": {"name": "r²SCAN without spin–orbit coupling, with a core electron taken out of one atom in a supercell of 80 atoms, and the valence electrons relaxed (ΔSCF). Our own script subtracts the reference crystal's result", "program": "VASP 6.6.1, with our DFT code and pydefect 0.10.1 for a charged supercell's images", "known_error": "In our tests on 31 lines of mostly covalent crystals with a gap and no oxygen or halogen, it missed the measured shifts by 0.3 eV on average, usually too high, and by about 0.9 in diamond, AlN and ZnS, while in ionic oxides most shifts were about 1 eV too high."}, "notes": ["The hole leaves the supercell charged. The screening part includes a correction of +0.09 eV for its periodic images, with the electrons' permittivity of 12.6 to 20.3 that our DFT code gives in r²SCAN.", "Counted from the valence band's top, as the known error's measurements of such crystals are too, a shift tells as much of that top as of the atom's charge. Counted from the Fermi level, as most spectra are, the line would lie higher by up to that top's real distance from the conduction band. The top is r²SCAN's, whose error differs between kinds of state, so a small shift between two crystals with unlike tops may be the functional's.", "If the valence band's top is mainly of the p states of Te, spin–orbit coupling would raise it, and the shift with it, by tenths of an eV.", "A positive shift is a higher binding energy than the reference's. The initial-state part is from the level's depth in the ground state, and the screening part is positive where the hole is screened less well than in the reference. Satellites, vibrations and surfaces are left out.", "The level's depth is from the crystal's own cell, and the screening part from two runs of the supercell with the same settings, with the hole and without. There the hole's atom is a species of its own, and the others may have softer PAW files.", "The reference was calculated at its measured structure.", "The remaining notes are on the crystal's structure and ground state.", "The ground state's two gaps alone don't show whether spin–orbit coupling has inverted the bands.", "Without spin–orbit coupling, the gap in r²SCAN+rVV10 of a compound of Pb, Bi or Po can be far wider than the real one, as it is in PbTe and Bi₂Te₃.", "With spin–orbit coupling a gap in r²SCAN+rVV10 is usually too narrow, unless the bands are inverted, so it needn't be nearer the real one than the gap without."], "caution": "The crystal's structure or ground state is in some doubt; see the notes after the results.", "structure": {"cell": {"a": 4.256, "c": 30.538}, "sites": [["Bi", "6c", 0, 0, 0.3901], ["Te", "6c", 0, 0, 0.2185], ["S", "3a", 0, 0, 0]], "relaxed_in": "r²SCAN+rVV10", "starting_structure": "a measured one from the Crystallography Open Database"}, "values": {"binding_energy_from_the_valence_band_top_eV": 160.62, "binding_energy_shift_eV": -0.19, "initial_state_part_eV": 0.05, "screening_part_eV": -0.24, "counted_from": "the valence band's top", "reference_counted_from": "the Fermi level"}, "ground_state": {"method": "r²SCAN+rVV10", "program": "our DFT code", "energy_above_hull_meV_per_atom": 0, "magnetic_order": "none"}, "notes_on_the_results": {"notes": ["The remaining notes are on the crystal's structure and ground state.", "Learned potentials relaxed some other structures of this formula and put them higher, and DFT didn't calculate them, so one may still be lower."]}, "run_times": {"this_property": ["Our DFT code, r²SCAN DFPT permittivity and Born charges with their ground state (5 atoms, 256 k-points, 256-point k-mesh for the density and further k-points of its own for the field's response): 33 s on 16 vCPUs (AMD EPYC).", "pydefect, image-charge correction: 2 s on 4 vCPUs (AMD EPYC).", "Its runs, timed or not, include those on its reference."]}}